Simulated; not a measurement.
{"formula": "Ti4GaC2Bi", "space_group": "P-6m2", "property": "plasma frequency and Fermi velocity", "method": {"name": "r²SCAN", "program": "The DFT code and BoltzTraP2 26.3.1", "known_error": "In our tests on 28 metals, its plasma frequencies missed the measured ones by 13% in the median and were mostly too high, most of all in the magnets Fe and FeSn, at 1.7 and 2.6 times the measured."}, "notes": ["BoltzTraP2 interpolated the bands from 2400 irreducible k-points. The sums over the Fermi surface are at 300 K, without spin–orbit coupling. The plasma frequency is Drude's, unscreened. All electrons are taken to have one mean free path λ, which isn't calculated. Correlations that make electrons heavier are left out."], "values": {"plasma_frequency_eV": 3.99, "rms_fermi_velocity_1e5_m_per_s": 4.91, "resistivity_times_mean_free_path_1e-16_ohm_m2": 16.1, "lowest_plasma_frequency_eV": 1.63, "highest_plasma_frequency_eV": 4.75, "resistivity_times_mean_free_path_along_best_axis_1e-16_ohm_m2": 11.6, "resistivity_times_mean_free_path_along_worst_axis_1e-16_ohm_m2": 74.2}, "structure": {"cell": {"a": 3.179, "c": 13.48}, "sites": [["Ti", "2g", 0, 0, 0.3235], ["Ti", "2h", "1/3", "2/3", 0.1603], ["Ga", "1a", 0, 0, 0], ["C", "2i", "2/3", "1/3", 0.2433], ["Bi", "1d", "1/3", "2/3", 0.5]], "relaxed_in": "r²SCAN", "starting_structure": "a calculated one from the Open Quantum Materials Database"}, "ground_state": {"method": "r²SCAN", "program": "dft", "energy_above_hull_meV_per_atom": 66, "magnetic_order": "none"}, "notes_on_the_results": {"notes": ["The plasma frequency is 4.75 eV in the ab plane and 1.63 along c, with a root mean square of 3.99. On their own k-mesh, these sums have 0.37 states per eV and atom at the Fermi level.", "The resistivity times λ is 11.6 × 10⁻¹⁶ Ω m² in the ab plane and 74.2 along c, with a harmonic mean of 16.1."]}, "run_times": {"this_property": ["r²SCAN single point with band energies, 2 runs (8 atoms, 432 k-points): 18 s (bands at 81 k-points) and 22 s (bands at 144 k-points) on 4 vCPUs (AMD EPYC).", "r²SCAN single point with band energies, 8 runs (8 atoms, 432 k-points): from 9 s (bands at 340 k-points) to 22 s (bands at 1,200 k-points) on 16 vCPUs (AMD EPYC), summing to 2.1 min.", "BoltzTraP2, band interpolation and Boltzmann transport, 5 runs (8 atoms, 7 bands): from 6 s (340 irreducible k-points) to 61 s (2,400 irreducible k-points) on 4 vCPUs (AMD EPYC), summing to 98 s.", "Together these used 43 vCPU-minutes."]}}